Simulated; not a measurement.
{"formula": "Sr3LaPd8", "space_group": "R3m", "property": "plasma frequency and Fermi velocity", "method": {"name": "r²SCAN", "program": "The DFT code and BoltzTraP2 26.3.1", "known_error": "In our tests on 28 metals, its plasma frequencies missed the measured ones by 13% in the median and were mostly too high, most of all in the magnets Fe and FeSn, at 1.7 and 2.6 times the measured."}, "notes": ["BoltzTraP2 interpolated the bands from 266 irreducible k-points. The sums over the Fermi surface are at 300 K, without spin–orbit coupling. The plasma frequency is Drude's, unscreened. All electrons are taken to have one mean free path λ, which isn't calculated. Correlations that make electrons heavier are left out."], "values": {"plasma_frequency_eV": 3.02, "rms_fermi_velocity_1e5_m_per_s": 3.18, "resistivity_times_mean_free_path_1e-16_ohm_m2": 19.7, "lowest_plasma_frequency_eV": 2.92, "highest_plasma_frequency_eV": 3.07, "resistivity_times_mean_free_path_along_best_axis_1e-16_ohm_m2": 19.5, "resistivity_times_mean_free_path_along_worst_axis_1e-16_ohm_m2": 20.0}, "structure": {"cell": {"a": 5.549, "c": 27.211}, "sites": [["Sr", "3a", 0, 0, 0], ["Sr", "3a", 0, 0, 0.1236], ["Sr", "3a", 0, 0, 0.4961], ["La", "3a", 0, 0, 0.6226], ["Pd", "3a", 0, 0, 0.3105], ["Pd", "3a", 0, 0, 0.8105], ["Pd", "9b", 0.1658, 0.8342, 0.895], ["Pd", "9b", 0.1676, 0.8324, 0.3927]], "relaxed_in": "r²SCAN", "starting_structure": "a calculated one from the Alexandria database"}, "ground_state": {"method": "r²SCAN", "program": "dft", "energy_above_hull_meV_per_atom": 13, "magnetic_order": "none"}, "notes_on_the_results": {"notes": ["The plasma frequency is 3.07 eV in the ab plane and 2.92 along c, with a root mean square of 3.02. On their own k-mesh, these sums have 0.70 states per eV and atom at the Fermi level.", "The resistivity times λ is 19.5 × 10⁻¹⁶ Ω m² in the ab plane and 20.0 along c, with a harmonic mean of 19.7."]}, "run_times": {"this_property": ["r²SCAN single point with band energies (12 atoms, 196 k-points, bands at 42 k-points): 43 s on 4 vCPUs (AMD EPYC).", "r²SCAN single point with band energies, 4 runs (12 atoms, 196 k-points): from 23 s (bands at 98 k-points) to 48 s (bands at 266 k-points) on 16 vCPUs (AMD EPYC), summing to 2.5 min.", "BoltzTraP2, band interpolation and Boltzmann transport, 3 runs (12 atoms): from 3 s (7 bands, 42 irreducible k-points) to 3 s (8 bands, 266 irreducible k-points) on 4 vCPUs (Intel Xeon), summing to 9 s.", "Together these used 44 vCPU-minutes."]}}